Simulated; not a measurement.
{"formula": "Mg2TeS", "space_group": "R3m", "property": "second-order optical susceptibility", "method": {"name": "r²SCAN perturbation theory to third order, for the electrons at low frequency with the ions held, on the structure from r²SCAN+rVV10", "program": "The DFT code, with our own scripts for the figures over directions", "known_error": "In our tests on 17 crystals with gaps over 1.5 eV in r²SCAN, a main entry was typically 15% from the one measured with infrared light and at worst 3 times it, in NaNO₂, and small entries were far rougher."}, "notes": ["The response has local fields but no excitons, and keeps r²SCAN's own gap, which is about 2.1 eV on its k-mesh, though a mesh can miss the band edges.", "d is half of χ⁽²⁾, in Voigt's notation with x along a and z along c. Symmetry, and Kleinman's at low frequency, gives the entries that aren't listed, and all change sign in the inverted crystal.", "A powder's d is Kurtz and Perry's root mean square over orientations, which ignores phase matching. The largest d is a size, without its sign.", "Miller's ratio is the powder's d over the cube of the mean linear susceptibility.", "The values leave out spin–orbit coupling.", "The remaining notes are on the crystal's structure and ground state.", "The gap in r²SCAN+rVV10 is typically 20 to 30% too narrow, by our tests.", "With spin–orbit coupling a gap in r²SCAN+rVV10 is usually too narrow, so it needn't be nearer the real one than the gap without."], "caution": "The crystal's structure or ground state is in some doubt; see the notes after the results.", "values": {"powder_d_pm_per_V": 3.76, "largest_d_with_pump_and_harmonic_polarised_alike_pm_per_V": 5.15, "light_polarised_for_that_d": "at θ = 68° from z and φ = −30° from x", "d_pm_per_V": {"d33": 4.83, "d31": -3.13, "d22": -2.99}, "refractive_indices_for_light_polarised": {"across c": 2.129, "along c": 2.108}, "miller_ratio_pm_per_V": 0.088}, "structure": {"cell": {"a": 4.26, "c": 21.056}, "sites": [["Mg", "3a", 0, 0, 0], ["Mg", "3a", 0, 0, 0.4805], ["Te", "3a", 0, 0, 0.6124], ["S", "3a", 0, 0, 0.1159]], "relaxed_in": "r²SCAN+rVV10", "starting_structure": "a calculated one from the Materials Project"}, "ground_state": {"method": "r²SCAN+rVV10", "program": "dft", "energy_above_hull_meV_per_atom": 97, "magnetic_order": "none"}, "notes_on_the_results": {"notes": ["The remaining notes are on the crystal's structure and ground state.", "Another structure of this formula, one from Alexandria in space group I-42d, lies 42 meV per atom below the crystal."]}, "run_times": {"this_property": ["r²SCAN DFPT Raman tensors and χ⁽²⁾ with their ground state (4 atoms, 6×6×6 k-mesh, 9×9×9 k-mesh for the density and further k-points of its own for the field's response): 68 s on 16 vCPUs (AMD EPYC)."]}}